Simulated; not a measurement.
{"formula": "TaNb5Sb2", "space_group": "P-4m2", "property": "plasma frequency and Fermi velocity", "method": {"name": "r²SCAN", "program": "The DFT code and BoltzTraP2 26.3.1", "known_error": "In our tests on 28 metals, its plasma frequencies missed the measured ones by 13% in the median and were mostly too high, most of all in the magnets Fe and FeSn, at 1.7 and 2.6 times the measured."}, "notes": ["BoltzTraP2 interpolated the bands from 2275 irreducible k-points. The sums over the Fermi surface are at 300 K, without spin–orbit coupling. The plasma frequency is Drude's, unscreened. All electrons are taken to have one mean free path λ, which isn't calculated. Correlations that make electrons heavier are left out."], "values": {"plasma_frequency_eV": 2.36, "rms_fermi_velocity_1e5_m_per_s": 3.51, "resistivity_times_mean_free_path_1e-16_ohm_m2": 32.5, "lowest_plasma_frequency_eV": 2.33, "highest_plasma_frequency_eV": 2.37, "resistivity_times_mean_free_path_along_best_axis_1e-16_ohm_m2": 32.0, "resistivity_times_mean_free_path_along_worst_axis_1e-16_ohm_m2": 33.6}, "structure": {"cell": {"a": 5.274, "c": 5.288}, "sites": [["Ta", "1a", 0, 0, 0], ["Nb", "1d", 0, 0, 0.5], ["Nb", "4k", 0.2496, 0.5, 0.2487], ["Sb", "2g", 0, 0.5, 0.7493]], "relaxed_in": "r²SCAN", "starting_structure": "a calculated one from the Open Quantum Materials Database"}, "ground_state": {"method": "r²SCAN", "program": "dft", "energy_above_hull_meV_per_atom": 1, "magnetic_order": "none"}, "notes_on_the_results": {"notes": ["The plasma frequency is 2.37 eV in the ab plane and 2.33 along c, with a root mean square of 2.36. On their own k-mesh, these sums have 0.32 states per eV and atom at the Fermi level.", "The resistivity times λ is 32.0 × 10⁻¹⁶ Ω m² in the ab plane and 33.6 along c, with a harmonic mean of 32.5."]}, "run_times": {"this_property": ["r²SCAN single point with band energies, 2 runs (8 atoms, 288 k-points): 24 s (bands at 60 k-points) and 36 s (bands at 144 k-points) on 4 vCPUs (AMD EPYC).", "r²SCAN single point with band energies, 8 runs (8 atoms, 288 k-points): from 14 s (bands at 320 k-points) to 36 s (bands at 896 k-points) on 16 vCPUs (AMD EPYC), summing to 3.2 min.", "BoltzTraP2, band interpolation and Boltzmann transport, 5 runs (8 atoms, 10 bands): from 3 s (60 irreducible k-points) to 35 s (2,275 irreducible k-points) on 4 vCPUs (Intel Xeon), summing to 52 s.", "Together these used 58 vCPU-minutes."]}}